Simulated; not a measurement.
{"formula": "Ca2Ni3Ga9", "space_group": "C2/c", "property": "plasma frequency and Fermi velocity", "method": {"name": "r²SCAN", "program": "The DFT code and BoltzTraP2 26.3.1", "known_error": "In our tests on 28 metals, its plasma frequencies missed the measured ones by 13% in the median and were mostly too high, most of all in the magnets Fe and FeSn, at 1.7 and 2.6 times the measured."}, "notes": ["BoltzTraP2 interpolated the bands from 2646 irreducible k-points. The sums over the Fermi surface are at 300 K, without spin–orbit coupling. The plasma frequency is Drude's, unscreened. All electrons are taken to have one mean free path λ, which isn't calculated. Correlations that make electrons heavier are left out."], "values": {"plasma_frequency_eV": 3.37, "rms_fermi_velocity_1e5_m_per_s": 6.31, "resistivity_times_mean_free_path_1e-16_ohm_m2": 28.4, "lowest_plasma_frequency_eV": 2.76, "highest_plasma_frequency_eV": 3.66, "resistivity_times_mean_free_path_along_best_axis_1e-16_ohm_m2": 24.1, "resistivity_times_mean_free_path_along_worst_axis_1e-16_ohm_m2": 40.4}, "structure": {"cell": {"a": 12.763, "b": 7.352, "c": 10.339, "beta": 114.54}, "sites": [["Ca", "8f", 0.1674, 0.0836, 0.2506], ["Ni", "4c", 0.25, 0.25, 0], ["Ni", "8f", 0.0839, 0.2475, 0.5004], ["Ga", "4e", 0, 0.3732, 0.25], ["Ga", "8f", 0.0604, 0.0837, 0.9303], ["Ga", "8f", 0.1034, 0.4161, 0.0596], ["Ga", "8f", 0.1048, 0.3126, 0.7489], ["Ga", "8f", 0.2259, 0.4172, 0.4293]], "relaxed_in": "r²SCAN", "starting_structure": "a calculated one from the Alexandria database"}, "ground_state": {"method": "r²SCAN", "program": "dft", "energy_above_hull_meV_per_atom": 46, "magnetic_order": "none"}, "notes_on_the_results": {"notes": ["The plasma frequency is 3.66 eV at 3° from a, 3.61 along b and 2.76 at 3° from the normal to the ab plane, with a root mean square of 3.37. On their own k-mesh, these sums have 0.17 states per eV and atom at the Fermi level.", "The resistivity times λ is 24.1 × 10⁻¹⁶ Ω m² at 4° from a, 25.4 along b and 40.4 at 4° from the normal to the ab plane, with a harmonic mean of 28.4."]}, "run_times": {"this_property": ["r²SCAN single point with band energies, 13 runs (28 atoms, 108 k-points): from 22 s (bands at 58 k-points) to 4.9 min (bands at 661 k-points) on 16 vCPUs, summing to 28 min.", "BoltzTraP2, band interpolation and Boltzmann transport, 5 runs (28 atoms): from 3 s (9 bands, 140 irreducible k-points) to 32 s (9 bands, 2,646 irreducible k-points) on 4 vCPUs (Intel Xeon), summing to 50 s.", "Together these used 7.6 vCPU-hours."]}}